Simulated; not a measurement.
{"formula": "Mn3(PO4)2", "space_group": "P2_1/c", "property": "magnetic ground state among collinear orders", "method": {"name": "r²SCAN+U (U = 1.7 eV on Mn)", "program": "dft", "known_error": "On oxides and halides with a U in our tests, it told rightly whether a magnet has a net moment or is an antiferromagnet in 158 of 184, missed measured ordered moments by 0.3 μB on average, and gave an order to 10 of 11 that really have none. Its competing phases and elements may have used any of our builds. Put on one zero, their energies agreed within 0.13 meV per atom in nine of ten, but about one magnetic run in fifty ended in another state."}, "notes": ["The moments are spins alone, and a site's is that within a sphere whose radius is about 0.4 of its atom's shortest bond.", "A label such as Mn1 counts that element's sites, in the structure's order.", "A crystal with this formula and space group has been made, but this one began from another, predicted structure, and needn't have the same arrangement of atoms.", "In our tests on oxides of divalent Mn or Ni, the gap in r²SCAN with a U was mostly too narrow, by up to 1.8 eV."], "caution": "Some of these results are doubtful; see the notes after them.", "values": {"magnetic_order": "antiferromagnetic", "kind_of_order_is_decided_in_this_method": true, "net_moment_μB_per_formula_unit": 0.0, "site_moments_μB": {"Mn1": [4.29, -4.29], "Mn2": [4.21, -4.21], "O2": [0.04, -0.04]}, "list_of_orders": [{"order": "the ground state's order (spins opposed in none of the Mn1–Mn2 pairs at 3.43 Å, all at 3.69 Å, all of the Mn2–Mn2 pairs at 3.85 Å and all of the Mn1–Mn1 pairs at 5.84 Å)", "energy_meV_per_magnetic_atom": -15.5}, {"order": "spins opposed in all of the Mn1–Mn2 pairs at 3.43 Å, all at 3.69 Å, all of the Mn2–Mn2 pairs at 3.85 Å and none of the Mn1–Mn1 pairs at 5.84 Å", "energy_meV_per_magnetic_atom": -13.8}, {"order": "spins opposed in half of the Mn1–Mn2 pairs at 3.43 Å, half at 3.69 Å, all of the Mn2–Mn2 pairs at 3.85 Å and all of the Mn1–Mn1 pairs at 5.84 Å", "energy_meV_per_magnetic_atom": -12.7}, {"order": "parallel spins", "energy_meV_per_magnetic_atom": 0}]}, "structure": {"cell": {"a": 6.191, "b": 4.895, "c": 10.6, "beta": 90.6}, "sites": [["Mn", "2a", 0, 0, 0], ["Mn", "4e", 0.2658, 0.0134, 0.7174], ["P", "4e", 0.239, 0.5684, 0.8987], ["O", "4e", 0.0364, 0.7167, 0.8387], ["O", "4e", 0.22, 0.2431, 0.3925], ["O", "4e", 0.2476, 0.6757, 0.0352], ["O", "4e", 0.4274, 0.6748, 0.8192]], "relaxed_in": "r²SCAN+U (U = 1.7 eV on Mn)", "starting_structure": "a calculated one from the Materials Project"}, "ground_state": {"method": "r²SCAN+U", "program": "dft", "energy_above_hull_meV_per_atom": 0}, "notes_on_the_results": {"notes": ["By their coarse meshes of k-points, the list's energies can be several meV off.", "Spins are parallel out to 3.43 Å, and opposed in all of the Mn1–Mn2 pairs at 3.69 Å and in all at 3.78 Å. The spins form alternating (101) layers, 2.7 Å apart.", "This is the lowest state found from 19 collinear starts. The list's distances and energies, per Mn, are from rougher runs with fewer k-points, on the structure relaxed from parallel spins. With the full k-points, and relaxed only where that promised a gain, this state lies 15.5 meV per Mn below parallel spins. Relaxing this order promised next to no gain, so its structure is the one to which the parallel start relaxed. The list leaves out further states, from −12.6 up."]}}